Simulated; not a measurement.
{"formula": "Sc2CrC3", "space_group": "Pbam", "property": "surface energy and work function", "of": {"face": "(1 0 0)", "termination": "Sc (out of ScC), with Cr at 0.44 Å, C at 1.12 Å, C (out of ScC) at 1.37 Å, C at 1.56 Å, 2 Sc at 2.17 Å, C at 2.78 Å and ScC at 2.92 Å beneath it as cut"}, "method": {"name": "r²SCAN on a slab", "program": "dft", "known_error": "In our r²SCAN tests on four faces of Fe and Ni, work functions were 0.25 to 1.0 eV too low, and Fe's mean surface energy matched measurement; other magnets' are untested."}, "notes": ["The slab was started in the crystal's magnetic order, and no other was tried at the face.", "The surface stress is rough: in our test on one face of a metal, it went from 0.8 to 1.9 N/m with the mesh and the thickness.", "The moments are sizes, for each element's outermost atoms, however deep those lie. Each is within a sphere whose radius is about 0.4 of its atom's shortest bond, so a change in that bond at the face changes the value by that alone.", "The cut isn't flat, but goes round some atoms.", "The cut breaks 21.6 Sc–C (2.22 to 2.67 Å), 21.6 Sc–Sc (3.19 to 3.39 Å), 17.3 Sc–Cr (2.96 to 2.98 Å) and 8.6 Cr–C (2.01 to 2.02 Å) bonds per nm², for the two new faces together.", "The slab is bare and stoichiometric. A learned potential (PET-OMat) chose its cut and starting positions, from which r²SCAN relaxed it. A reconstruction may have been missed, and no other thickness was tried.", "The remaining notes are on the crystal's structure and ground state.", "r²SCAN puts the magnetic metals Cr, Fe and Co too low in energy beside many of their compounds, so one that has been made can seem unstable, most of all where that element is among its competing phases.", "r²SCAN can give a metal moments that are too large, or that the real one lacks, and can choose the wrong order."], "values": {"surface_energy_J_per_m2": 2.16, "work_function_eV": 3.73, "tensile_surface_stress_averaged_over_directions_N_per_m": 1.0, "outer_atoms_move_out_from_slab_middle_A": {"Sc": -0.26}, "moment_within_spheres_of_topmost_atoms_μB": {"Cr": 2.32}, "their_moment_within_spheres_in_the_crystal_μB": {"Cr": 1.04}}, "structure": {"cell": {"a": 5.771, "b": 14.095, "c": 3.284}, "sites": [["Sc", "2a", 0, 0, 0], ["Sc", "2d", 0, 0.5, 0.5], ["Sc", "4g", 0.1242, 0.3129, 0], ["Cr", "4h", 0.2013, 0.1539, 0.5], ["C", "4g", 0.1819, 0.5919, 0], ["C", "4h", 0.1053, 0.7784, 0.5], ["C", "4h", 0.1376, 0.8825, 0.5]], "relaxed_in": "r²SCAN", "starting_structure": "a measured one from the Crystallography Open Database", "slab": {"atoms": 48, "thickness_A": 11.5, "surface_cell": {"a": 3.28, "b": 14.09, "gamma": 90.0}}}, "ground_state": {"method": "r²SCAN", "program": "dft", "energy_above_hull_meV_per_atom": 13, "magnetic_order": "ferromagnetic"}, "run_times": {"this_property": ["The learned potential PET-OMat, first guess at the structure, which DFT may not use (24 atoms): 13 s on 4 vCPUs (AMD EPYC).", "The learned potential PET-OMat, screening and relaxations of candidate slabs, 4 runs: from 71 s (at most 96 atoms, 1 face) to 5.8 min (at most 96 atoms, 12 faces) on 16 vCPUs, summing to 13 min.", "r²SCAN relaxation in a fixed cell, 3 runs (spin-polarised, cell with vacuum): from 57 s (24 atoms, 77 k-points, 6 steps) to 14 min (120 atoms, 18 k-points, 7 steps) on 16 vCPUs (AMD EPYC), summing to 17 min.", "r²SCAN single point, 6 runs (spin-polarised): from 62 s (24 atoms, 850 k-points) to 8.8 min (120 atoms, 36 k-points, cell with vacuum) on 16 vCPUs (AMD EPYC), summing to 18 min.", "Together these used 13 vCPU-hours.", "These runs were for 3 cuts of its faces together."]}}